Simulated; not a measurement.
{"title": "The resistivity that Al3Hf's own point defects add", "method": "Plane-wave PAW DFT, at 570 eV with a Fermi–Dirac smearing of 0.1 eV. In a small cell of 64 sites, r²SCAN relaxed each defect from one or more shaken starts with no symmetry, and the lowest end was searched for lower electronic and magnetic states in each functional but LAK, which is run without spin, and only where r²SCAN finds no moment. A moment that gains under 0.01 eV is dropped. That form, and up to two within 0.2 eV of it, were then relaxed with their symmetry held in a large cell of 256 sites at the crystal's own lattice, which chose between them. The resistivity is that of a lone defect in the infinite metal, to all orders in the large cell's self-consistent potential (on 4×4×4 k-points), and is averaged over its equivalent sites and orientations. One at.% is one defect for each 100 of the crystal's atoms. For each self-interstitial (Al and Hf), one further start was the lowest form of our separate search, in which a learned potential proposed forms and DFT relaxed them. Its end was ranked in the large cell too, and is taken if it's lower by about 0.02 eV or more. PBEsol, RPBE and LAK take the same structure, scaled to their own volume of the crystal. It's the cold, dilute limit, with no phonons, clusters or Kondo effect, and with no spin–orbit coupling unless that is named.", "our tests": "In our r²SCAN tests on about ten symmetric defects in six good metals, a denser mesh or a smearing of 0.04 eV changed the resistivity by at most 2%, and a cell of half the size by at most 4% (or 5% for one very weak scatterer). On 28 impurities' places, about twice as many fresh starts of the same kinds found nothing lower by more than about 0.01 eV, but other kinds of start often did. The functionals' spread is no bound on the error.", "lab check": "This method passed its lab check on elemental metals. The main method differed from the measured residual resistivities of 67 solutes and vacancies, in 12 elemental metals, by 30% on average, where our limit for passing is 35%. The 6 vacancies were off by a factor of 1.6 on average (5 too high), and the 12 solutes in cobalt by a factor of 1.6 on average (11 too low). The worst was a magnetic solute, too low by a factor of 4.9 in r²SCAN, but within a quarter in three other functionals. The main method differed from 6 less certain values, among them Ru's only two, by a factor of 2.3 on average. We found no measurement for Rh, Ir or a compound.", "host": {"formula": "Al3Hf", "structure": "D022", "space group": "I4/mmm (139)", "a, b and c in r²SCAN, Å": [3.923, 3.923, 8.852]}, "defects": [{"defect": "Hf as an extra atom that has pushed Al off its site", "the added resistivity in the dilute limit, in µΩ·cm per at.%, as a mean over directions": {"r²SCAN": 18.9, "PBEsol": 19.7, "RPBE": 19.1, "LAK": 18.1}, "the methods' range, as % of their mean": 8, "that resistivity along each axis, in r²SCAN": {"a": 18.9, "c": 18.8}, "that resistivity from the small cell, in r²SCAN": {"relaxed": 19.4, "relaxed, with spin–orbit coupling": 20.5}, "the relaxed defect, in r²SCAN": {"nearest atoms' distances from it, Å (and those of their sites in the perfect crystal)": ["2 Hf at 2.88 (2.75)", "2 Hf at 2.91 (2.80)", "1 Al at 2.93 (0.04)", "1 Al at 2.93 (2.98)", "2 Al at 2.96 (2.93)", "4 Al at 2.99 (2.96)"], "largest move of a host atom, Å": 2.91, "swelling of the crystal at a fixed number of sites, Å³, from the stress": 25.3}, "search": {"starts": 5, "of which ended in this form": 1, "next lowest ends, in r²SCAN": [{"eV higher, in the large cell": 0.72, "nearest atoms": {"Al": 8, "Hf": 4}, "shortest distance, Å": 2.61}]}, "doubts": ["Some of these results are doubtful; see the notes after them."], "notes_on_the_results": {"doubts": ["A host atom has moved 2.91 Å from its site, so the method is less reliable for it.", "Its r²SCAN energy of formation is about 0.3 eV lower than in the small cell, and so may not have converged."]}}, {"defect": "Al begun between the sites, with a host atom displaced", "the added resistivity in the dilute limit, in µΩ·cm per at.%, as a mean over directions": {"r²SCAN": 5.65, "PBEsol": 5.63, "RPBE": 5.68, "LAK": 5.69}, "the methods' range, as % of their mean": 1, "that resistivity along each axis, in r²SCAN": {"a": 5.99, "c": 4.97}, "that resistivity from the small cell, in r²SCAN": {"relaxed": 6.1, "relaxed, with spin–orbit coupling": 6.32}, "the relaxed defect, in r²SCAN": {"nearest atoms' distances from it, Å (and those of their sites in the perfect crystal)": ["1 Al at 2.40 (1.20)", "4 Al at 2.47 (2.21)", "4 Hf at 2.93 (3.02)"], "largest move of a host atom, Å": 1.2, "swelling of the crystal at a fixed number of sites, Å³, from the stress": 17.0}, "search": {"starts": 5, "of which ended in this form": 3, "next lowest ends, in r²SCAN": [{"eV higher, in the large cell": 0.0, "nearest atoms": {"Al": 6, "Hf": 4}, "shortest distance, Å": 2.47}]}, "doubts": ["Some of these results are doubtful; see the notes after them."], "notes_on_the_results": {"doubts": ["A host atom has moved 1.20 Å from its site, so the name says only how the defect began, and the method is less reliable for it.", "Another form lies within 0.04 eV, and may be the real one."]}}, {"defect": "a vacancy on the Hf site", "the added resistivity in the dilute limit, in µΩ·cm per at.%, as a mean over directions": {"r²SCAN": 37.5, "PBEsol": 38.2, "RPBE": 37.8, "LAK": 36.5}, "the methods' range, as % of their mean": 5, "that resistivity along each axis, in r²SCAN": {"a": 33.4, "c": 45.6}, "that resistivity from the small cell, in r²SCAN": {"relaxed": 38.1, "with the host's atoms left on their sites": 42.6, "relaxed, with spin–orbit coupling": 38.7}, "the relaxed defect, in r²SCAN": {"nearest atoms' distances from the empty site, Å (and those of their sites in the perfect crystal)": ["4 Al at 2.55 (2.77)", "8 Al at 3.01 (2.96)"], "largest move of a host atom, Å": 0.23, "swelling of the crystal at a fixed number of sites, Å³, from the stress": -5.7}, "search": {"starts": 1}}, {"defect": "a vacancy on the Al site 2b", "the added resistivity in the dilute limit, in µΩ·cm per at.%, as a mean over directions": {"r²SCAN": 14.9, "PBEsol": 15.6, "RPBE": 15.2, "LAK": 14.1}, "the methods' range, as % of their mean": 10, "that resistivity along each axis, in r²SCAN": {"a": 7.93, "c": 29.0}, "that resistivity from the small cell, in r²SCAN": {"relaxed": 15.2, "with the host's atoms left on their sites": 15.3, "relaxed, with spin–orbit coupling": 17.1}, "the relaxed defect, in r²SCAN": {"nearest atoms' distances from the empty site, Å (and those of their sites in the perfect crystal)": ["4 Hf at 2.74 (2.77)", "8 Al at 2.95 (2.96)"], "largest move of a host atom, Å": 0.03, "swelling of the crystal at a fixed number of sites, Å³, from the stress": -2.3}, "search": {"starts": 1}}, {"defect": "a vacancy on the Al site 4d", "the added resistivity in the dilute limit, in µΩ·cm per at.%, as a mean over directions": {"r²SCAN": 19.3, "PBEsol": 20.0, "RPBE": 20.1, "LAK": 19.3}, "the methods' range, as % of their mean": 4, "that resistivity along each axis, in r²SCAN": {"a": 14.0, "c": 29.8}, "that resistivity from the small cell, in r²SCAN": {"relaxed": 18.9, "with the host's atoms left on their sites": 21.4, "relaxed, with spin–orbit coupling": 19.4}, "the relaxed defect, in r²SCAN": {"nearest atoms' distances from the empty site, Å (and those of their sites in the perfect crystal)": ["4 Al at 2.81 (2.77)", "4 Al at 2.90 (2.96)", "4 Hf at 2.92 (2.96)"], "largest move of a host atom, Å": 0.09, "swelling of the crystal at a fixed number of sites, Å³, from the stress": -0.9}, "search": {"starts": 1}}, {"defect": "Hf on the Al site 2b", "the added resistivity in the dilute limit, in µΩ·cm per at.%, as a mean over directions": {"r²SCAN": 7.91, "PBEsol": 8.28, "RPBE": 7.82, "LAK": 7.43}, "the methods' range, as % of their mean": 11, "that resistivity along each axis, in r²SCAN": {"a": 6.64, "c": 10.5}, "that resistivity from the small cell, in r²SCAN": {"relaxed": 7.95, "with the host's atoms left on their sites": 8.98, "relaxed, with spin–orbit coupling": 9.15}, "the relaxed defect, in r²SCAN": {"nearest atoms' distances from it, Å (and those of their sites in the perfect crystal)": ["4 Hf at 2.89 (2.77)", "8 Al at 2.97 (2.96)"], "largest move of a host atom, Å": 0.12, "swelling of the crystal at a fixed number of sites, Å³, from the stress": 8.1, "Bader charge, e": 0.52, "host atoms' median Bader charges, e": {"Hf": 0.73}}, "search": {"starts": 1}, "doubts": ["Some of these results are doubtful; see the notes after them."], "notes_on_the_results": {"doubts": ["Spin–orbit coupling, which these values lack, raises the small cell's by 15%."]}}, {"defect": "Hf on the Al site 4d", "the added resistivity in the dilute limit, in µΩ·cm per at.%, as a mean over directions": {"r²SCAN": 31.0, "PBEsol": 34.0, "RPBE": 31.3, "LAK": 27.8}, "the methods' range, as % of their mean": 20, "that resistivity along each axis, in r²SCAN": {"a": 30.0, "c": 33.0}, "that resistivity from the small cell, in r²SCAN": {"relaxed": 31.3, "with the host's atoms left on their sites": 31.0, "relaxed, with spin–orbit coupling": 31.5}, "the relaxed defect, in r²SCAN": {"nearest atoms' distances from it, Å (and those of their sites in the perfect crystal)": ["4 Al at 2.85 (2.77)", "4 Hf at 2.99 (2.96)", "4 Al at 3.00 (2.96)"], "largest move of a host atom, Å": 0.08, "swelling of the crystal at a fixed number of sites, Å³, from the stress": 9.7, "Bader charge, e": 0.69, "host atoms' median Bader charges, e": {"Hf": 0.73}}, "search": {"starts": 1}}, {"defect": "Al on the Hf site", "the added resistivity in the dilute limit, in µΩ·cm per at.%, as a mean over directions": {"r²SCAN": 27.0, "PBEsol": 27.2, "RPBE": 26.5, "LAK": 25.8}, "the methods' range, as % of their mean": 5, "that resistivity along each axis, in r²SCAN": {"a": 24.9, "c": 31.3}, "that resistivity from the small cell, in r²SCAN": {"relaxed": 26.9, "with the host's atoms left on their sites": 25.1, "relaxed, with spin–orbit coupling": 27.7}, "the relaxed defect, in r²SCAN": {"nearest atoms' distances from it, Å (and those of their sites in the perfect crystal)": ["4 Al at 2.76 (2.77)", "8 Al at 2.97 (2.96)"], "largest move of a host atom, Å": 0.05, "swelling of the crystal at a fixed number of sites, Å³, from the stress": -2.4, "Bader charge, e": 0.11, "host atoms' median Bader charges, e": {"Hf": 0.73}}, "search": {"starts": 1}}], "off its composition": {"about": "The host's chemical potentials are those of dilute vacancies and antisites (and of any self-interstitials that were calculated) at a low temperature. An excess is held by the commonest of them, as long as that has under 2% of its sites at 400 °C. Near that limit, or near a switch, several defects share it. In our tests the given value was then up to 45% off at that limit, and up to severalfold or more at a switch. No second phase is allowed for, so a real compound may not get that far off its composition.", "energies of formation at the exact composition, eV": {"Hf as an extra atom that has pushed Al off its site": {"r²SCAN": 1.99, "PBEsol": 2.2, "RPBE": 2.0}, "Al begun between the sites, with a host atom displaced": {"r²SCAN": 0.97, "PBEsol": 1.08, "RPBE": 0.98}, "a vacancy on the Hf site": {"r²SCAN": 2.1, "PBEsol": 1.88, "RPBE": 1.75}, "a vacancy on the Al site 2b": {"r²SCAN": 2.12, "PBEsol": 2.22, "RPBE": 1.91}, "a vacancy on the Al site 4d": {"r²SCAN": 2.62, "PBEsol": 2.65, "RPBE": 2.39}, "Hf on the Al site 2b": {"r²SCAN": 0.97, "PBEsol": 1.08, "RPBE": 0.98}, "Hf on the Al site 4d": {"r²SCAN": 1.44, "PBEsol": 1.54, "RPBE": 1.36}, "Al on the Hf site": {"r²SCAN": 2.26, "PBEsol": 1.87, "RPBE": 1.9}}, "the switch for Al": "As the excess grows another defect takes it over, unless a second phase forms first. In equilibrium at 400 °C, with no vibrations, the fraction of their sites that each has at that switch is about 9e-05 in r²SCAN, 8e-07 in PBEsol and 9e-06 in RPBE.", "an excess of Al, below the switch": {"is held by": {"r²SCAN": "Al begun between the sites, with a host atom displaced", "PBEsol": "Al begun between the sites, with a host atom displaced", "RPBE": "Al begun between the sites, with a host atom displaced"}, "added resistivity in the dilute limit, µΩ·cm for each at.% more Al": {"r²SCAN": 22.6, "PBEsol": 22.5, "RPBE": 22.7}}, "an excess of Al, above the switch": {"is held by": {"r²SCAN": "Al on the Hf site", "PBEsol": "Al on the Hf site", "RPBE": "Al on the Hf site"}, "added resistivity in the dilute limit, µΩ·cm for each at.% more Al": {"r²SCAN": 27.0, "PBEsol": 27.2, "RPBE": 26.5}}, "an excess of Hf": {"is held by": {"r²SCAN": "Hf on the Al site 2b", "PBEsol": "Hf on the Al site 2b", "RPBE": "Hf on the Al site 2b"}, "added resistivity in the dilute limit, µΩ·cm for each at.% more Hf": {"r²SCAN": 7.91, "PBEsol": 8.28, "RPBE": 7.82}}}, "series": ["The resistivity of compounds for wiring that are off their composition", "The resistivity of self-interstitials in conductors for wiring", "The resistivity of vacancies in conductors for wiring", "The resistivity of antisites in conductors for wiring"], "structures, in r²SCAN": {"crystal": {"primitive vectors, Å": [[0.0, -3.923, 0.0], [-3.923, 0.0, 0.0], [1.9615, -1.9615, -4.4261]], "atoms, Å": ["Hf 0 0 0", "Al -1.9615 -1.9615 0", "Al 0 -1.9615 -2.213", "Al -1.9615 -3.923 -2.213"], "supercell, in primitive vectors": [[2, -2, -4], [-3, -1, -2], [1, 3, -2]]}, "Hf as an extra atom that has pushed Al off its site": {"place in the crystal, Å": [7.882, 3.923, -4.426], "nearest atoms, from there": ["Hf 0 0 0", "Hf 2.029 -2.049 0", "Hf 2.029 2.049 0", "Hf -2.156 1.952 0", "Hf -2.156 -1.952 0", "Al -1.795 0 2.315", "Al -1.795 0 -2.315", "Al 1.984 0 2.194", "Al 1.984 0 -2.194", "Al 0.002 2.024 2.199", "Al 0.002 2.024 -2.199", "Al 0.002 -2.024 2.199", "Al 0.002 -2.024 -2.199", "Al -0.056 3.896 0", "Al -0.056 -3.896 0", "Al 3.902 0 0", "Al -3.99 0 1.204", "Al -3.99 0 -1.204", "Hf -0.005 0 4.416", "Hf -0.005 0 -4.416", "Al 3.918 1.979 2.222", "Al 3.918 -1.979 -2.222", "Al 3.918 1.979 -2.222", "Al 3.918 -1.979 2.222"]}, "Al begun between the sites, with a host atom displaced": {"place in the crystal, Å": [-1.962, -1.962, -1.203], "nearest atoms, from there": ["Al 0 0 0", "Al 0 0 2.403", "Al 2.198 0 -1.125", "Al 0 -2.198 -1.125", "Al 0 2.198 -1.125", "Al -2.198 0 -1.125", "Hf 1.89 -1.89 1.201", "Hf -1.89 -1.89 1.201", "Hf 1.89 1.89 1.201", "Hf -1.89 1.89 1.201", "Hf 0 0 -3.169", "Al 0 -3.946 1.201", "Al 0 3.946 1.201", "Al 3.946 0 1.201", "Al -3.946 0 1.201", "Al 0 -2.198 3.527", "Al 0 2.198 3.527", "Al -2.198 0 3.527", "Al 2.198 0 3.527", "Al -1.976 -1.976 -3.286", "Al 1.976 -1.976 -3.286", "Al -1.976 1.976 -3.286", "Al 1.976 1.976 -3.286"]}, "a vacancy on the Hf site": {"place in the crystal, Å": [0.0, 0.0, 0.0], "nearest atoms, from there": ["Al -1.8 -1.8 0", "Al 1.8 1.8 0", "Al -1.8 1.8 0", "Al 1.8 -1.8 0", "Al -2.018 0 2.231", "Al 0 -2.018 -2.231", "Al 0 2.018 2.231", "Al 2.018 0 -2.231", "Al 0 2.018 -2.231", "Al -2.018 0 -2.231", "Al 2.018 0 2.231", "Al 0 -2.018 2.231", "Hf 0 -3.923 0", "Hf 0 3.923 0", "Hf 3.923 0 0", "Hf -3.923 0 0", "Al 0 0 4.374", "Al 0 0 -4.374"]}, "a vacancy on the Al site 2b": {"place in the crystal, Å": [-1.962, -1.962, 0.0], "nearest atoms, from there": ["Hf 1.94 -1.94 0", "Hf -1.94 -1.94 0", "Hf 1.94 1.94 0", "Hf -1.94 1.94 0", "Al 0 -1.957 2.214", "Al 0 1.957 2.214", "Al -1.957 0 2.214", "Al 1.957 0 -2.214", "Al 0 -1.957 -2.214", "Al 0 1.957 -2.214", "Al 1.957 0 2.214", "Al -1.957 0 -2.214", "Al 0 -3.895 0", "Al 0 3.895 0", "Al 3.895 0 0", "Al -3.895 0 0", "Hf 0 0 4.429", "Hf 0 0 -4.429"]}, "a vacancy on the Al site 4d": {"place in the crystal, Å": [0.0, -1.962, -2.213], "nearest atoms, from there": ["Al -1.986 -1.986 0", "Al 1.986 1.986 0", "Al -1.986 1.986 0", "Al 1.986 -1.986 0", "Al 0 -1.973 -2.12", "Al -1.973 0 2.12", "Al 1.973 0 2.12", "Al 0 1.973 -2.12", "Hf 0 -1.947 2.178", "Hf -1.947 0 -2.178", "Hf 1.947 0 -2.178", "Hf 0 1.947 2.178", "Al 0 -3.92 0.009", "Al 0 3.92 0.009", "Al 3.92 0 -0.009", "Al -3.92 0 -0.009", "Al 0 0 4.416", "Al 0 0 -4.416", "Al -1.961 -3.92 2.218", "Al 3.92 -1.961 -2.218", "Al -3.92 -1.961 -2.218", "Al 1.961 -3.92 2.218", "Al 1.961 3.92 2.218", "Al -1.961 3.92 2.218", "Al -3.92 1.961 -2.218", "Al 3.92 1.961 -2.218"]}, "Hf on the Al site 2b": {"place in the crystal, Å": [-1.962, -1.962, 0.0], "nearest atoms, from there": ["Hf 0 0 0", "Hf 2.046 -2.046 0", "Hf -2.046 -2.046 0", "Hf 2.046 2.046 0", "Hf -2.046 2.046 0", "Al 0 -2 2.189", "Al 0 2 2.189", "Al -2 0 2.189", "Al 2 0 -2.189", "Al 0 -2 -2.189", "Al 0 2 -2.189", "Al 2 0 2.189", "Al -2 0 -2.189", "Al 0 -3.93 0", "Al 0 3.93 0", "Al 3.93 0 0", "Al -3.93 0 0", "Hf 0 0 4.38", "Hf 0 0 -4.38"]}, "Hf on the Al site 4d": {"place in the crystal, Å": [0.0, -1.962, -2.213], "nearest atoms, from there": ["Hf 0 0 0", "Al -2.015 -2.015 0", "Al 2.015 2.015 0", "Al -2.015 2.015 0", "Al 2.015 -2.015 0", "Hf 0 -1.985 2.233", "Hf -1.985 0 -2.233", "Hf 1.985 0 -2.233", "Hf 0 1.985 2.233", "Al 0 -1.965 -2.263", "Al -1.965 0 2.263", "Al 1.965 0 2.263", "Al 0 1.965 -2.263", "Al 0 -3.911 -0.017", "Al 0 3.911 -0.017", "Al 3.911 0 0.017", "Al -3.911 0 0.017", "Al 0 0 4.46", "Al 0 0 -4.46", "Al -1.983 -3.934 2.21", "Al 3.934 -1.983 -2.21", "Al -3.934 -1.983 -2.21", "Al 1.983 -3.934 2.21", "Al 1.983 3.934 2.21", "Al -1.983 3.934 2.21", "Al -3.934 1.983 -2.21", "Al 3.934 1.983 -2.21"]}, "Al on the Hf site": {"place in the crystal, Å": [0.0, 0.0, 0.0], "nearest atoms, from there": ["Al 0 0 0", "Al -1.954 -1.954 0", "Al 1.954 1.954 0", "Al -1.954 1.954 0", "Al 1.954 -1.954 0", "Al -2.004 0 2.19", "Al 0 -2.004 -2.19", "Al 0 2.004 2.19", "Al 2.004 0 -2.19", "Al 0 2.004 -2.19", "Al -2.004 0 -2.19", "Al 2.004 0 2.19", "Al 0 -2.004 2.19", "Hf 0 -3.943 0", "Hf 0 3.943 0", "Hf 3.943 0 0", "Hf -3.943 0 0", "Al 0 0 4.383", "Al 0 0 -4.383"]}}, "run_times": ["r²SCAN relaxation of the perfect crystal (4 atoms): 13 s on 8 vCPUs (AMD EPYC).", "r²SCAN relaxations from several starts, without symmetry, in the DFT code, 10 runs (63 to 65 atoms): 342 to 1,298 s each on 16 vCPUs (AMD EPYC, Intel Xeon).", "r²SCAN relaxation, in which at least one calculation stopped for want of memory, 3 runs: 1,070 to 1,466 s each on 16 vCPUs (AMD EPYC, Intel Xeon).", "r²SCAN relaxation, 2 runs (257 atoms): 36 to 37 s each on one H200.", "r²SCAN relaxation (257 atoms): 36 s on one H100.", "r²SCAN search for lower electronic states in the DFT code, 8 runs (63 to 65 atoms): 258 to 512 s each on 16 vCPUs (AMD EPYC, Intel Xeon).", "PBEsol stresses of the perfect crystal, for its volume, in the DFT code (4 atoms): 16 s on 8 vCPUs (AMD EPYC).", "PBEsol search for lower electronic states in the DFT code, 8 runs (63 to 65 atoms): 118 to 416 s each on 16 vCPUs (AMD EPYC, Intel Xeon).", "RPBE stresses of the perfect crystal, for its volume, in the DFT code (4 atoms): 17 s on 8 vCPUs (AMD EPYC).", "RPBE search for lower electronic states in the DFT code, 8 runs (63 to 65 atoms): 87 to 258 s each on 16 vCPUs (AMD EPYC, Intel Xeon).", "r²SCAN residual resistivity in the DFT code, in which at least one calculation stopped for want of memory, 8 runs: 115 to 710 s each on 16 vCPUs (AMD EPYC, Intel Xeon).", "r²SCAN residual resistivity in the DFT code (257 atoms): 48 s on one H100.", "PBEsol residual resistivity in the DFT code, in which at least one calculation stopped for want of memory, 4 runs: 103 to 525 s each on 16 vCPUs (AMD EPYC, Intel Xeon).", "PBEsol residual resistivity in the DFT code (257 atoms): 37 s on one H100.", "RPBE residual resistivity in the DFT code, in which at least one calculation stopped for want of memory, 8 runs: 94 to 769 s each on 16 vCPUs (AMD EPYC, Intel Xeon).", "RPBE residual resistivity in the DFT code (257 atoms): 40 s on one H100.", "LAK stresses of the perfect crystal, for its volume, in the DFT code (4 atoms): 22 s on 8 vCPUs (AMD EPYC).", "LAK residual resistivity in the DFT code, in which at least one calculation stopped for want of memory, 8 runs: 91 to 274 s each on 16 vCPUs (AMD EPYC, Intel Xeon).", "LAK residual resistivity in the DFT code (257 atoms): 52 s on one H100.", "r²SCAN residual resistivity in the DFT code, 14 runs (63 to 65 atoms): 52 to 96 s each on 16 vCPUs (AMD EPYC, Intel Xeon).", "r²SCAN+SOC residual resistivity in the DFT code, 8 runs (63 to 65 atoms): 238 to 1,547 s each on 16 vCPUs (AMD EPYC, Intel Xeon).", "r²SCAN single point on the perfect supercell in the DFT code, 2 runs (64 to 256 atoms): 9 to 116 s each on 16 vCPUs (AMD EPYC).", "PBEsol single point on the perfect supercell in the DFT code (256 atoms): 89 s on 16 vCPUs (AMD EPYC).", "RPBE single point on the perfect supercell in the DFT code (256 atoms): 75 s on 16 vCPUs (AMD EPYC).", "r²SCAN stresses of the perfect crystal, for its volume, in the DFT code (4 atoms): 22 s on 8 vCPUs (Intel Xeon).", "r²SCAN relaxation, 7 runs (255 to 257 atoms): 166 to 496 s each on 16 vCPUs (AMD EPYC).", "r²SCAN residual resistivity in the DFT code, 7 runs (255 to 257 atoms): 28 to 46 s each on one H200.", "PBEsol residual resistivity in the DFT code, 4 runs (255 to 257 atoms): 440 to 719 s each on 16 vCPUs (AMD EPYC).", "RPBE residual resistivity in the DFT code, 7 runs (255 to 257 atoms): 25 to 35 s each on one H200.", "LAK residual resistivity in the DFT code, 7 runs (255 to 257 atoms): 32 to 49 s each on one H200.", "PBEsol residual resistivity in the DFT code, 3 runs (255 to 256 atoms): 31 to 37 s each on one H200."]}